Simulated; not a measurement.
{"formula": "V4BC2", "space_group": "Cmcm", "property": "electric field gradients and quadrupole couplings", "method": {"name": "r²SCAN", "program": "dft", "known_error": "In our tests on 74 crystals, 83 quadrupole couplings of various elements lay typically 10% from the measured ones, and within 25% four times in five, though small ones can be far off."}, "notes": ["The gradients are for atoms at rest. Vzz is the tensor's principal value of largest size. A coupling is the size of eQVzz/h, for the isotope's tabulated quadrupole moment Q (Stone, IAEA, INDC(NDS)-0833, 2021). A site's number counts its element's sites in the structure's order."], "caution": "Some of these results are doubtful; see the notes after them.", "values": {"sites": {"V1": {"Vzz_1e21_V_per_m2": 4.39, "asymmetry": 0.05, "isotope": "51V", "quadrupole_coupling_size_MHz": 5.53, "highest_NQR_line_MHz": 1.18}, "V2": {"Vzz_1e21_V_per_m2": -2.29, "asymmetry": 0.66, "isotope": "51V", "quadrupole_coupling_size_MHz": 2.89, "highest_NQR_line_MHz": 0.589}, "V3": {"Vzz_1e21_V_per_m2": -3.1, "asymmetry": 0.14, "isotope": "51V", "quadrupole_coupling_size_MHz": 3.9, "highest_NQR_line_MHz": 0.833}, "B": {"Vzz_1e21_V_per_m2": 0.5, "asymmetry": 0.41, "Vzz_axis": "along c", "isotope": "11B", "quadrupole_coupling_size_MHz": 0.494, "highest_NQR_line_MHz": 0.254}, "C": {"Vzz_1e21_V_per_m2": -0.8, "asymmetry": 0.4}}}, "structure": {"cell": {"a": 2.955, "b": 9.503, "c": 9.791}, "sites": [["V", "4a", 0, 0, 0], ["V", "4c", 0, 0.4449, 0.25], ["V", "8f", 0, 0.2704, 0.6172], ["B", "4c", 0, 0.1042, 0.25], ["C", "8f", 0, 0.3625, 0.0642]], "relaxed_in": "r²SCAN", "starting_structure": "a calculated one from the Alexandria database"}, "ground_state": {"method": "r²SCAN", "program": "dft", "energy_above_hull_meV_per_atom": 52, "magnetic_order": "none"}, "notes_on_the_results": {"notes": ["By Löwdin's projections, B's p orbital along the axis of Vzz holds 0.94 electrons, and the two across it 0.93 each on average. These counts move charge from anions to cations, so they compare only between sites with like neighbours, and to about 0.03 electron. In our tests an imbalance of under 0.2 electron followed the gradient poorly.", "At V1, V2, V3 and C, a coarser mesh of k-points may change the gradient by up to a quarter, or by 0.04 × 10²¹ V/m² where it is small."]}, "run_times": {"this_property": ["r²SCAN single point with electric field gradients, 2 runs (14 atoms): 9 s (640 k-points) and 17 s (1,500 k-points) on 16 vCPUs (AMD EPYC).", "r²SCAN single point (14 atoms, 640 k-points): 7 s on 16 vCPUs (AMD EPYC).", "Together these used 8.8 vCPU-minutes."]}}